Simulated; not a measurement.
{"material": "amorphous Hf₇₁La₂₃Al₆ oxynitride with 36% N", "nominal_atomic_percent": {"Al": 2.33, "Hf": 27.6, "La": 8.94, "N": 22.0, "O": 39.12}, "how_its_cells_were_made": "The learned potential PET-MAD-S 1.6 cooled 6 melts of about 100 atoms (starting temperature 4400 to 4500 K) at 96 to 290 K/ps, with its pressure corrected to DFT's, to 45% of their starting temperature, and then to 300 K in a few ps. VASP, in r²SCAN+rVV10 without spin, then relaxed each glass's atoms and volume at 0 K. Springs kept the hot anions from pairing. So fast a quench leaves more disorder than a real glass has, and the composition may really crystallise or unmix.", "cell": "Number 4 of 6. One cell's values scatter about the glass's.", "atoms_in_the_cell": {"Al": 2, "Hf": 29, "La": 9, "N": 23, "O": 40}, "structure": {"method": "A learned potential's quench, last relaxed in r²SCAN+rVV10 by our DFT code.", "cubic_cell_side_angstrom": 11.269, "positions_angstrom": {"Al": [[1.38, 0.76, 10.33], [11.24, 4.36, 2.33]], "Hf": [[10.97, 0.7, 8.04], [1.25, 0.97, 2.57], [8.06, 3.65, 4.03], [2.62, 5.18, 6.61], [7.93, 9.65, 1.06], [5.47, 3.34, 5.94], [11.19, 8.6, 2.51], [6.46, 4.48, 8.83], [0.0, 6.28, 4.59], [0.31, 6.36, 11.12], [8.49, 2.54, 7.01], [10.99, 9.37, 5.64], [3.67, 2.28, 8.69], [2.93, 8.5, 4.59], [2.24, 9.79, 0.73], [8.47, 9.99, 7.81], [2.86, 3.58, 3.49], [5.0, 8.37, 1.17], [8.83, 0.03, 4.2], [0.71, 3.34, 9.02], [10.19, 9.34, 10.3], [8.83, 6.44, 1.77], [3.56, 2.31, 0.7], [4.95, 9.89, 9.57], [5.62, 10.07, 6.2], [7.31, 7.29, 10.04], [2.76, 6.19, 1.84], [3.83, 5.7, 10.06], [4.84, 7.26, 7.44]], "La": [[9.65, 1.73, 0.91], [9.99, 6.25, 7.94], [11.25, 2.97, 5.39], [2.53, 0.41, 6.09], [6.92, 1.18, 9.96], [6.29, 4.08, 1.1], [5.89, 6.81, 4.14], [5.39, 0.42, 3.07], [1.87, 8.93, 8.65]], "N": [[10.45, 2.82, 7.61], [0.79, 10.19, 10.53], [8.86, 10.88, 10.95], [0.66, 5.26, 6.22], [0.95, 8.04, 4.22], [2.15, 0.66, 0.73], [9.53, 8.29, 0.84], [3.53, 8.92, 10.62], [6.42, 9.11, 10.97], [4.28, 9.21, 7.76], [3.8, 4.21, 5.11], [4.11, 10.23, 4.86], [2.35, 3.58, 7.79], [5.58, 6.6, 9.24], [4.67, 3.84, 9.87], [3.76, 4.14, 1.75], [3.92, 7.49, 2.98], [1.33, 7.73, 1.19], [1.42, 5.15, 3.2], [8.69, 8.35, 8.97], [7.73, 4.16, 6.0], [1.78, 0.73, 8.41], [10.31, 5.29, 1.07]], "O": [[6.83, 11.19, 4.99], [6.22, 8.15, 6.09], [0.58, 2.79, 1.82], [3.36, 1.67, 2.69], [1.69, 9.42, 6.27], [8.96, 10.04, 5.92], [10.61, 9.95, 8.11], [10.15, 9.81, 3.82], [10.43, 0.94, 2.96], [8.78, 0.74, 8.12], [4.18, 10.08, 1.75], [0.02, 7.62, 9.58], [3.64, 7.02, 5.75], [8.93, 1.91, 5.11], [0.02, 0.37, 6.06], [8.12, 2.86, 2.11], [2.28, 2.53, 10.28], [11.22, 5.02, 9.56], [9.88, 7.14, 3.33], [6.6, 2.62, 7.9], [6.55, 10.54, 8.1], [7.44, 5.39, 3.05], [10.34, 7.56, 6.08], [1.28, 10.2, 2.62], [5.32, 5.07, 7.1], [4.58, 0.61, 9.67], [6.72, 8.28, 2.35], [1.72, 1.94, 4.38], [11.09, 1.68, 10.05], [2.1, 5.49, 11.14], [7.81, 11.1, 2.46], [6.16, 2.8, 4.11], [7.39, 6.15, 0.39], [7.42, 3.31, 10.37], [8.07, 5.63, 8.99], [4.48, 6.46, 0.56], [3.01, 6.5, 8.29], [4.4, 1.76, 6.78], [5.47, 1.76, 0.84], [10.12, 4.36, 3.8]]}}, "density": {"method": "The volume that VASP's r²SCAN+rVV10 gave after the learned potential's quench.", "known_error": "It was 4% from the measured density (root mean square) in 45 oxide glasses and dense films.", "g_per_cm3": 8.64}, "thermal_conductivity": {"method": "Calculated by the harmonic theory of Allen and Feldman, in r²SCAN+rVV10 without spin, by our plane-wave PAW DFT code. That relaxed the cell's atoms again at its volume, to 0.003 eV/Å, and found its force constants by perturbation theory, at 500 eV and Γ. They were interpolated to 4×4×4 wavevectors, with the long-ranged forces of the Born charges. A mode's diffusivity sums its couplings to the others by the heat flux, and we gave that sum's delta function a Gaussian's standard deviation of 1 meV, which is four spacings of the lower half of the modes. The modes have Bose–Einstein statistics, and the structure is frozen at every temperature. Anharmonicity, the long free paths of sound waves, any electrons' heat and a film's interfaces are left out.", "known_error": "It usually reads low, and it failed its check on films. For about 55 bulk oxide glasses at room temperature, it gave a median 0.8 of the measured value, and 0.65 to 1.1 for eight in ten. About a quarter of those were measured as diffusivities, which we multiplied by our own heat capacities. For 19 oxide and nitride films the median was 0.8 too, but that range was 0.5 to 1.6, and it predicted the changes between one laboratory's films no better than assuming none. In–Zn and In–Ga–Zn oxides read 0.45 to 0.75, and no oxide of Hf or Zr could be checked. Other temperatures are nearly unchecked, and the cold values can be much lower still, as Si₃N₄'s was at 100 K.", "at_300_k_w_per_m_k": 0.774, "along_x_y_and_z_at_300_k_w_per_m_k": [0.764, 0.745, 0.814], "by_temperature_w_per_m_k": {"100 K": 0.407, "150 K": 0.544, "200 K": 0.647, "250 K": 0.721, "300 K": 0.774, "400 K": 0.84, "500 K": 0.877, "600 K": 0.899}}, "dielectric_response": {"method": "Perturbation theory in r²SCAN+rVV10 by our DFT code, on a shifted 2×2×2 mesh, with the ions' part from the harmonic modes at Γ. One soft mode can dominate that part in a cell.", "known_error": "These weren't themselves checked against measurements. In 356 oxide cells both constants were a median 2% above those of a method in VASP, whose static constant erred by about 25% against measured oxides. That one was 1.6 to 1.8 times too high for five of nine films with much La or Zr, and only 0.4 to 0.6 of the four highest measured constants, those of Nb₂O₅, SrTa₂O₆, LaLuO₃ and a bismuth borate.", "electronic_dielectric_constant": 5.3, "static_dielectric_constant": 23.7, "mean_born_charges_e": {"Al": 2.68, "Hf": 4.72, "La": 4.28, "N": -3.21, "O": -2.67}}, "notes_on_the_results": {"remarks": ["1 of the 6 melts showed Bragg peaks at first, and ended amorphous only when cooled again, faster."]}, "run_times": ["r²SCAN+rVV10 relaxation, perturbation theory with a field and Allen–Feldman sums in our DFT code (103 atoms): 1,173 s on 16 vCPUs (AMD EPYC)."]}